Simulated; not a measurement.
{"formula": "Y4GeO8", "space_group": "Pnma", "property": "point defect", "of": {"defect": "N on O's site", "site": ["O", "4c", 0.4016, 0.25, 0.3114]}, "method": {"name": "HSE06 supercell at one k-point, with the atoms held where r²SCAN left them after a search in PBEsol, and corrected for its size", "program": "VASP 6.6.1, with our DFT code for the band gap and the permittivities, and pydefect 0.10.1 for the correction"}, "notes": ["Only the nearest neighbours are listed, so longer bonds may be left out.", "The remaining notes are on the crystal's structure and ground state.", "The gap in r²SCAN is typically 20 to 30% too narrow, by our tests."], "caution": "Some of these results are doubtful; see the notes after them.", "structure": {"cell": {"a": 18.201, "b": 7.098, "c": 5.438}, "sites": [["Y", "4c", 0.0202, 0.25, 0.0251], ["Y", "4c", 0.2157, 0.25, 0.0289], ["Y", "8d", 0.0975, 0.0067, 0.531], ["Ge", "4c", 0.3205, 0.25, 0.491], ["O", "4c", 0.1215, 0.25, 0.2767], ["O", "4c", 0.1214, 0.25, 0.7764], ["O", "4c", 0.3356, 0.25, 0.8132], ["O", "4c", 0.4016, 0.25, 0.3114], ["O", "8d", 0.0095, 0.5258, 0.2575], ["O", "8d", 0.2261, 0.5557, 0.8645]], "relaxed_in": "r²SCAN", "starting_structure": "a guess, made by putting other elements into another crystal's structure, and relaxing or resizing it with learned potentials"}, "values": {"host_band_gap_eV": 5.0, "stable_charges": [3, 2, 1, -1], "transition_levels": [{"charges": "+3/+2", "above_valence_band_eV": 0.84, "below_conduction_band_eV": 4.16}, {"charges": "+2/+1", "above_valence_band_eV": 0.96, "below_conduction_band_eV": 4.05}, {"charges": "+1/-1", "above_valence_band_eV": 1.65, "below_conduction_band_eV": 3.35}]}, "ground_state": {"method": "r²SCAN", "program": "our DFT code", "energy_above_hull_meV_per_atom": 0, "magnetic_order": "none"}, "notes_on_the_results": {"notes": ["Charges from +3 to −1 were calculated, in a supercell of 104 atoms whose images lie 8.9 Å apart. There, at one mean-value k-point, away from Γ, VASP relaxed 21 defect structures with PBEsol, and then, with r²SCAN, the best at each charge that the defect held. A relaxation stops, often at its first step in the second functional, once it is predicted to gain under 4 meV more in the first or 8 meV in the second, and that gain is counted. One that runs out of steps may have up to 50 meV left. The size correction (after Kumagai and Oba) uses a static permittivity of 11.3 to 15.3 by axis. Of three sites it is on the one that is lowest at a charge of −1, by 0.96 and 0.98 eV in PBEsol. Its other charges were started only there, and on another site its levels may differ. Of the six sites that O has, only three were calculated.", "VASP then ran HSE06 on five of the defect's structures and on the perfect cell, with the atoms held. Those are the states that were stable in r²SCAN or might become so, and the hybrid hasn't tested any other charge. The valence-band top is the perfect cell's highest level, moved by r²SCAN's step from its k-point to the true top, and the gap of 5.0 eV is HSE06's by our DFT code.", "As the Fermi level rises through the gap, the defect's charge goes from +3 to +2, then +1, then −1. (+3/+2) lies 0.84 eV above the valence-band top and 4.16 eV below the conduction-band bottom. (+2/+1) lies 0.96 eV above the valence-band top and 4.05 eV below the conduction-band bottom. (+1/−1) lies 1.65 eV above the valence-band top and 3.35 eV below the conduction-band bottom. It takes more than one electron at once (negative U), and there the charge 0 lies 0.14 eV higher.", "Counting from the valence-band top, the study from r²SCAN's energies, in the same gap, has (+3/+2) at 0.62 eV; (+2/+1) at 1.02 eV; (+1/0) at 1.49 eV; (0/−1) at 1.56 eV.", "At a charge of −1, it has 1 Ge at 1.77 Å and 3 Y at 2.30 Å, where O had 1 Ge at 1.77 Å and 3 Y at 2.33 to 2.38 Å. At a charge of +1, it has 1 O at 1.49 Å, 1 Ge at 1.87 Å and 3 Y at 2.35 to 2.51 Å, where O had 1 Ge at 1.77 Å and 3 Y at 2.33 to 2.38 Å, and lies 0.4 Å off the site, and one O atom has moved 1.0 Å towards the defect's site. At a charge of +2, with one unpaired electron and 77% of the atoms' spin on one N and one O, it has 1 O at 1.37 Å, 1 Ge at 1.92 Å and 3 Y at 2.42 to 2.56 Å, where O had 1 Ge at 1.77 Å and 3 Y at 2.33 to 2.38 Å, and lies 0.4 Å off the site, and one O atom has moved 1.2 Å towards the defect's site. At a charge of +3, it has 2 O at 1.42 to 1.49 Å, 1 Ge at 1.97 Å and 2 Y at 2.48 to 2.50 Å, where O had 1 Ge at 1.77 Å and 3 Y at 2.33 to 2.38 Å (of which 1 Y is now 2.67 Å away), and lies 0.4 Å off the site, and one O atom has moved 1.3 Å towards the defect's site.", "At a charge of +2, HSE06 leaves a force of 1.0 eV/Å, net of any in the perfect cell, on an atom, so that state might gain up to some tenths of an eV by relaxing.", "The charge +2 is stable by only 0.06 eV, which is within this method's error, so it may not be stable at all. In the study in r²SCAN, the last hole at a charge of +3 is bound hardly more deeply, if at all, than one that traps itself in the perfect crystal, which gains 0.85 eV with its self-interaction avoided. So it may belong or pass to the host, and that charge may not be stable. HSE06 often makes so wide a gap too narrow, by a few tenths of an eV or, in the widest, by over 2 eV, so levels may lie further from one edge or both than is given, and one just inside the true gap may be missed."], "on_the_method": {"known_error": "Only two deep acceptors' levels were checked, which were 0.06 and 0.13 eV deeper than measured."}}, "run_times": {"this_property": ["Our DFT code, r²SCAN single point (52 atoms, 16 k-points): 28 s on 4 vCPUs (Intel Xeon).", "Our DFT code, HSE06 single point with band energies (52 atoms, 12 k-points, bands at 1 k-point): 2.0 min on 32 vCPUs (AMD EPYC).", "Our DFT code, r²SCAN single point with band energies (52 atoms, 24 k-points, bands at 4 k-points): 14 s on 16 vCPUs (AMD EPYC).", "Our DFT code, r²SCAN DFPT Γ-point phonons, permittivity and Born charges with their ground state (52 atoms, 16 k-points, further k-points of its own for the field's response): 5.3 min on 16 vCPUs (Intel Xeon).", "pydefect, finite-size charge corrections, 26 runs: 2 to 8 s each on 4 vCPUs, summing to 82 s.", "Its runs, timed or not, include those on the perfect crystal, and the semilocal search for the defect's structures."]}}